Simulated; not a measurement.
{"formula": "Nb4O5", "space_group": "P4_2/nmc", "property": "surface energy and band edges", "of": {"face": "(1 0 0)", "termination": "NbO2, with Nb2O at 1.40 Å beneath it as cut"}, "method": {"name": "r²SCAN on a slab", "program": "dft", "known_error": "Magnets with a gap are untested, and on ten faces of other crystals ionisation energies were on average 0.8 eV too low in r²SCAN and 0.4 eV off in HSE06, and up to 1.7 and 1.1 too low."}, "notes": ["The slab was started in the crystal's magnetic order, and no other was tried at the face.", "The band edges given are the crystal's own.", "The surface stress is rough: in our test on one face of a metal, it went from 0.8 to 1.9 N/m with the mesh and the thickness.", "The cut breaks 31.2 Nb–O (2.09 to 2.20 Å) bonds per nm², for the two new faces together.", "The slab's atoms weren't shaken in DFT, so any distortion that orders the orbitals at the face may have been missed. In our tests with a U on six faces whose ions have a choice of orbitals, shaking lowered two surface energies, by 12 and 23%.", "The slab is bare and stoichiometric. A learned potential (PET-OMat) chose its cut and starting positions, from which r²SCAN relaxed it, with its middle held. A reconstruction may have been missed.", "The remaining notes are on the crystal's structure and ground state.", "r²SCAN can choose the wrong magnetic order, or give one to a crystal that really has none."], "caution": "Some of these results are doubtful; see the notes after them.", "structure": {"origin_choice": 2, "cell": {"a": 6.657, "c": 4.818}, "sites": [["Nb", "8g", 0.25, 0.046, 0.0456], ["O", "2a", 0.75, 0.25, 0.75], ["O", "8f", 0.5365, 0.4635, 0.25]], "relaxed_in": "r²SCAN", "starting_structure": "a measured one from the Crystallography Open Database", "slab": {"atoms": 108, "thickness_A": 20.0, "surface_cell": {"a": 4.82, "b": 13.31, "gamma": 90.0}}}, "values": {"surface_energy_J_per_m2": 2.21, "ionisation_energy_eV": 4.19, "electron_affinity_eV": 3.89, "work_function_eV": 4.11, "gap_at_face_eV": 0.0, "tensile_surface_stress_averaged_over_directions_N_per_m": 1.3, "outer_atoms_move_out_from_slab_middle_A": {"Nb": -0.03, "O": 0.11}}, "ground_state": {"method": "r²SCAN", "program": "dft", "energy_above_hull_meV_per_atom": 14, "magnetic_order": "antiferromagnetic"}, "notes_on_the_results": {"notes": ["The slab has next to no gap. That may be because its faces have states of their own, but also because its d or f electrons have filled other orbitals than in the crystal, so all its values are doubtful.", "A calculation of the band edges in HSE06 failed.", "The remaining notes are on the crystal's structure and ground state.", "In r²SCAN, a gap as narrow as this crystal's is often half the real one, or less."]}, "run_times": {"this_property": ["The learned potential PET-OMat, first guess at the structure, which DFT may not use (36 atoms): 8 s on 4 vCPUs (Intel Xeon).", "The learned potential PET-OMat, screening and relaxations of candidate slabs, 5 runs: from 7 s (at most 96 atoms) to 8.9 min (at most 200 atoms, 10 faces) on 16 vCPUs, summing to 14 min.", "r²SCAN relaxation in a fixed cell, 4 runs (spin-polarised, cell with vacuum): from 17 min (108 atoms, 9 k-points, 6 steps) to 54 min (144 atoms, 4 k-points, 8 steps) on 16 vCPUs (AMD EPYC), summing to 2.2 h.", "r²SCAN relaxation in a fixed cell, 3 runs (9 k-points, spin-polarised, cell with vacuum): from 23 min (180 atoms, 3 steps) to 2.3 h (144 atoms, 18 steps) on 32 vCPUs (AMD EPYC), summing to 3.5 h.", "r²SCAN single point, 6 runs (spin-polarised): from 2.1 min (36 atoms, 600 k-points) to 75 min (216 atoms, 25 k-points, cell with vacuum) on 32 vCPUs, summing to 3.3 h.", "r²SCAN single point, 5 runs (spin-polarised): from 13 s (36 atoms, 63 k-points) to 21 min (108 atoms, 18 k-points, cell with vacuum) on 16 vCPUs, summing to 36 min.", "r²SCAN single point, with its SCF unconverged (216 atoms, 25 k-points, spin-polarised, cell with vacuum): 3.8 h on 32 vCPUs (Intel Xeon).", "r²SCAN single point, with its SCF unconverged (72 atoms, 18 k-points, spin-polarised, cell with vacuum): 21 min on 16 vCPUs (AMD EPYC).", "r²SCAN single point, out of memory (216 atoms, 25 k-points, spin-polarised, cell with vacuum): 7 s on 32 vCPUs (Intel Xeon).", "r²SCAN single point with band energies, with its SCF unconverged (216 atoms, 25 k-points, bands at 14 k-points, spin-polarised, cell with vacuum): 6.3 h on 32 vCPUs (Intel Xeon).", "r²SCAN single point with band energies, out of memory (216 atoms, 25 k-points, bands at 14 k-points, spin-polarised, cell with vacuum): 36 s on 32 vCPUs (Intel Xeon).", "r²SCAN single point with band energies, 2 runs (bands at 14 k-points, spin-polarised, cell with vacuum): 46 min (180 atoms, 9 k-points) and 3.5 h (216 atoms, 25 k-points) on 32 vCPUs (Intel Xeon).", "r²SCAN single point with band energies, 3 runs (spin-polarised): from 12 s (36 atoms, 45 k-points, bands at 1 k-point) to 38 min (108 atoms, 18 k-points, bands at 22 k-points, cell with vacuum) on 16 vCPUs (AMD EPYC), summing to 38 min.", "HSE06 single point with band energies, 2 runs (36 atoms, 45 k-points, spin-polarised): 8.1 min (bands at 3 k-points) and 11 min (bands at 7 k-points) on 32 vCPUs (AMD EPYC).", "PBEsol+U single point (36 atoms, 12 k-points, spin-polarised): 21 s on 4 vCPUs (AMD EPYC).", "HSE06 single point (36 atoms, 45 k-points, spin-polarised): 13 min on 16 vCPUs (AMD EPYC).", "HSE06 single point, unfinished (72 atoms, 8 k-points, spin-polarised, cell with vacuum): 5.0 h on 32 vCPUs (AMD EPYC).", "HSE06 single point, with its SCF unconverged, 2 runs (108 atoms, 4 k-points, spin-polarised, cell with vacuum): 36 to 64 min each on 32 vCPUs (Intel Xeon).", "Together these used 967 vCPU-hours.", "These runs were for 3 cuts of its faces together."]}}